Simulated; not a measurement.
{"formula": "BS2", "space_group": "P2_1/c", "property": "point defect", "of": {"defect": "P on S's site", "site": ["S", "4e", 0.3886, 0.7393, 0.7845]}, "method": {"name": "HSE06 supercell at one k-point, with the atoms held where r²SCAN+rVV10 left them after a search in PBEsol, and corrected for its size", "program": "VASP 6.6.1, with our DFT code for the band gap and the permittivities, and pydefect 0.10.1 for the correction"}, "notes": ["Charges from +1 to −1 were calculated, in a supercell of 72 atoms whose images lie 10.5 Å apart. There, at one mean-value k-point, away from Γ, VASP relaxed twelve defect structures with PBEsol, and then, with r²SCAN+rVV10, the best at each charge that the defect held. A relaxation stops, often at its first step in the second functional, once it is predicted to gain under 4 meV more in the first or 8 meV in the second, and that gain is counted. One that runs out of steps may have up to 50 meV left. The size correction (after Kumagai and Oba) uses a static permittivity of 2.9 to 6.7 by axis. Of three sites it is on the one that is lowest at a charge of −1, by 0.64 and 0.68 eV in PBEsol. Its other charges were started only there, and on another site its levels may differ. Of the four sites that S has, only three were calculated.", "Only the nearest neighbours are listed, so longer bonds may be left out.", "The remaining notes are on the crystal's structure and ground state.", "The gap in r²SCAN+rVV10 is typically 20 to 30% too narrow, by our tests."], "caution": "Some of these results are doubtful; see the notes after them.", "structure": {"cell": {"a": 6.806, "b": 10.544, "c": 7.683, "beta": 117.68}, "sites": [["B", "4e", 0.02, 0.1344, 0.2516], ["B", "4e", 0.1728, 0.6334, 0.7655], ["S", "4e", 0.0832, 0.1977, 0.759], ["S", "4e", 0.2451, 0.5857, 0.2753], ["S", "4e", 0.245, 0.0329, 0.2728], ["S", "4e", 0.3886, 0.7393, 0.7845]], "relaxed_in": "r²SCAN+rVV10", "starting_structure": "a calculated one from the Materials Cloud three-dimensional crystals database, as copied in the data set Massive Atomic Diversity"}, "values": {"host_band_gap_eV": 3.27, "stable_charges": [1, 0, -1], "transition_levels": [{"charges": "+1/0", "above_valence_band_eV": 0.5, "below_conduction_band_eV": 2.77}, {"charges": "0/-1", "above_valence_band_eV": 2.07, "below_conduction_band_eV": 1.2}]}, "ground_state": {"method": "r²SCAN+rVV10", "program": "our DFT code", "energy_above_hull_meV_per_atom": 0, "magnetic_order": "none"}, "notes_on_the_results": {"notes": ["VASP then ran HSE06 on three of the defect's structures and on the perfect cell, with the atoms held. Those are the states that were stable in r²SCAN or might become so, and the hybrid hasn't tested any other charge. The valence-band top is the perfect cell's highest level, moved by r²SCAN's step from its k-point to the true top, and the gap of 3.3 eV is HSE06's by our DFT code.", "As the Fermi level rises through the gap, the defect's charge goes from +1 to 0, then −1. (+1/0) lies 0.50 eV above the valence-band top and 2.77 eV below the conduction-band bottom. (0/−1) lies 2.07 eV above the valence-band top and 1.20 eV below the conduction-band bottom.", "Counting from the valence-band top, the study from r²SCAN+rVV10's energies, in the same gap, has (+1/0) at 0.43 eV; (0/−1) at 2.04 eV.", "At a charge of −1, it has 1 B at 1.83 Å and 1 S at 2.11 Å, where S had 1 B at 1.80 Å and 1 S at 2.07 Å. At a charge of 0, with one unpaired electron and 58% of the atoms' spin on one P, it has 1 B at 1.89 Å and 1 S at 2.07 Å, where S had 1 B at 1.80 Å and 1 S at 2.07 Å. At a charge of +1, it has 1 B at 1.94 Å and 1 S at 2.05 Å, where S had 1 B at 1.80 Å and 1 S at 2.07 Å, and lies 1.1 Å off the site.", "HSE06 often makes so wide a gap too narrow, by a few tenths of an eV or, in the widest, by over 2 eV, so levels may lie further from one edge or both than is given, and one just inside the true gap may be missed."], "on_the_method": {"known_error": "Only two deep acceptors' levels were checked, which were 0.06 and 0.13 eV deeper than measured."}}, "run_times": {"this_property": ["Our DFT code, r²SCAN single point (24 atoms, 24 k-points): 14 s on 4 vCPUs (AMD EPYC).", "Our DFT code, r²SCAN single point (24 atoms, 90 k-points): 12 s on 16 vCPUs (AMD EPYC).", "Our DFT code, r²SCAN single point with band energies, 3 runs (24 atoms, 24 k-points): from 9 s (bands at 43 k-points) to 16 s (bands at 73 k-points) on 16 vCPUs (AMD EPYC), summing to 35 s.", "Our DFT code, HSE06 single point with band energies (24 atoms, 24 k-points, bands at 3 k-points): 82 s on 32 vCPUs (AMD EPYC).", "Our DFT code, r²SCAN single point with band energies (24 atoms, 48 k-points, bands at 4 k-points): 9 s on 16 vCPUs (AMD EPYC).", "Our DFT code, r²SCAN DFPT Γ-point phonons, permittivity and Born charges with their ground state (24 atoms, 32 k-points, further k-points of its own for the field's response): 64 s on 16 vCPUs (AMD EPYC).", "pydefect, finite-size charge corrections, 13 runs: 2 to 4 s each on 4 vCPUs (AMD EPYC), summing to 35 s.", "Its runs, timed or not, include those on the perfect crystal, and the semilocal search for the defect's structures."]}}